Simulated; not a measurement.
{"formula": "Bi2CdZrO6", "space_group": "R3", "property": "band gap", "method": {"name": "HSE06, without phonons or spin–orbit coupling, but for the values that name the coupling", "program": "dft", "known_error": "In our tests on 56 compounds of Tl, Pb or Bi, HSE06 without spin–orbit coupling missed the measured gap by 0.5 eV on average, and was usually too wide."}, "notes": ["HSE06's band edges were sought on its k-mesh, at points where the ground state's bands lie at or near their edges, and where its own levels pointed to a narrower gap. So a place that symmetry doesn't fix is usually taken from those bands, and is only rough.", "The change that spin–orbit coupling makes to the gap is from HSE06 made self-consistent with it.", "In our tests on 16 gaps under 4 eV, HSE06 with the coupling was 0.2 eV narrower than measured on average, and it can be 1 eV narrower in an ionic crystal.", "Coordinates of k are in the reciprocal axes of the conventional cell."], "structure": {"cell": {"a": 5.904, "c": 14.756}, "sites": [["Bi", "3a", 0, 0, 0], ["Bi", "3a", 0, 0, 0.5001], ["Cd", "3a", 0, 0, 0.2212], ["Zr", "3a", 0, 0, 0.7129], ["O", "9b", 0.0846, 0.7361, 0.77], ["O", "9b", 0.085, 0.3874, 0.2742]], "relaxed_in": "r²SCAN", "starting_structure": "a calculated one from the Alexandria database"}, "values": {"band_gap_eV": 4.14, "gap_type": "indirect", "valence_top_at": "near k = (0.2, 0.2, 1.5)", "conduction_bottom_at": "zone-boundary point k = (0, 0.5, 1)", "least_direct_gap_eV": 4.33, "least_direct_gap_at": "zone-boundary point k = (0, 0.5, 1)", "band_gap_with_spin_orbit_eV": 3.66, "least_direct_gap_with_spin_orbit_eV": 3.79}, "ground_state": {"method": "r²SCAN", "program": "dft", "energy_above_hull_meV_per_atom": 48, "band_gap_eV": 3.41, "band_gap_with_spin_orbit_eV": 2.95, "magnetic_order": "none"}, "run_times": {"this_property": ["HSE06 single point with band energies, 2 runs (10 atoms): 22 s (3×3×3 k-mesh, bands at 4 k-points) and 30 s (50 k-points, bands at 5 k-points) on 16 vCPUs (Intel Xeon).", "HSE06+SOC single point with band energies (10 atoms, 3×3×3 k-mesh, bands at 4 k-points): 2.9 min on 16 vCPUs (Intel Xeon).", "Together these used 60 vCPU-minutes."]}}